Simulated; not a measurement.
{"formula": "SrIr4Si2", "space_group": "P4_2/mnm", "property": "orbital make-up of the electronic states", "method": {"name": "r²SCAN, with Löwdin's projections of the states", "program": "our DFT code", "known_error": "In our tests on 61 crystals, our DFT code and VASP agreed within 0.05 eV on a centre and 1 point on a share nine times in ten, but another choice of orbitals often changes a share by 10 to 60% of itself, and typically moves a centre by 0.1 eV, or by 0.3 for an early metal's d and 0.7 for a metal's p."}, "notes": ["Our DFT code projects the states on free atoms' orbitals, made orthogonal by Löwdin's method, and our own script averages over energy, so counts and shares are approximate.", "A shell's centre is the mean energy of the middle 80% of its filled states, over all its element's atoms, and its marks are the means around their 10% and 90% points. Its count includes its share of the bonds, so a formally empty shell has one too.", "Energies are from the Fermi level, and states are counted down to −12 eV, or −17 for Si 3p. A shell may have gaps between its marks, so its centre is a mean and needn't be a level. Weight in a distant band can pull a mark far out, and the centre too.", "Densities of states are of both spins, and are converged to about 5%, except beside narrow peaks and in dips. Those at the Fermi level are averaged over about 0.1 eV, so beside a steep edge they take in its tail.", "The rest of the states lies in shells that aren't named, such as most elements' outer s, or in no orbital, as between the atoms. Most metals' empty p shells aren't projected on, so their neighbours' counts and shares take in part of that weight.", "The empty d shell of Sr is projected on for the shares, and not for the counts.", "The d shell of Sr is wide enough to take in part of the neighbours' states, so its weight at the Fermi level can be too high.", "These states are calculated without spin–orbit coupling, which would split Ir 5d."], "values": {"filled_shells": {"Ir 5d": {"electrons_per_atom": 8.1, "centre_eV": -3.25, "lower_mark_eV": -6.0, "upper_mark_eV": -0.7}, "Si 3p": {"electrons_per_atom": 2.9, "centre_eV": -4.22, "lower_mark_eV": -7.0, "upper_mark_eV": -1.4}}, "states_at_the_fermi_level_per_eV_per_atom": 0.41, "mean_states_per_eV_per_atom_in_ranges_from_the_fermi_level": {"−1.5 to 0 eV": 0.78, "−0.3 to 0 eV": 0.75, "0 to 0.3 eV": 0.37, "0 to 1.5 eV": 0.41}, "shares_at_the_fermi_level_percent": {"Ir 5d": 75, "Si 3p": 10, "Sr 4d": 5, "the rest": 11}, "states_at_the_fermi_level_per_eV_per_atom_of_its_element": {"Sr 4d": 0.13, "Ir 5d": 0.54, "Si 3p": 0.14}}, "structure": {"cell": {"a": 7.686, "c": 3.835}, "sites": [["Sr", "2a", 0, 0, 0], ["Ir", "8i", 0.1593, 0.5764, 0], ["Si", "4f", 0.2729, 0.2729, 0]], "relaxed_in": "r²SCAN", "starting_structure": "a calculated one from the Alexandria database"}, "ground_state": {"method": "r²SCAN", "program": "our DFT code", "energy_above_hull_meV_per_atom": 83, "magnetic_order": "none"}, "notes_on_the_results": {"notes": ["Within 1.5 eV of the Fermi level the density of states, per eV and atom and averaged over about 0.1 eV, is highest (0.92) at −0.20 eV. Within 1.5 eV of the Fermi level it is lowest (0.35) at +0.85 eV."]}, "run_times": {"this_property": ["Our DFT code, r²SCAN single point with density of states, 2 runs (14 atoms, 225 k-points, 1,377-point k-mesh for the density of states): 40 to 45 s each on 16 vCPUs (Intel Xeon).", "Of these, the runs added for the analysis of the shells (methods run: r²SCAN) used 12 vCPU-minutes.", "Of these, the runs added for the analysis of the Fermi level (methods run: r²SCAN) used 11 vCPU-minutes.", "A calculation may also rest on runs that weren't added for it."]}}